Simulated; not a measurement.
{"formula": "Sr2IrZn3Ga4", "space_group": "P-4m2", "property": "Mössbauer parameters", "of": {"nucleus": "193Ir"}, "method": {"name": "r²SCAN", "program": "dft", "known_error": "These runs use's own PAW data, which differ from the ground state's."}, "notes": ["Spin–orbit coupling is left out, which can move the gradients at and beside Ir. In our tests it moved some heavy elements' by next to nothing, and Bi's in Bi₂Se₃ by over half.", "The line was fitted to shifts from −2.26 to +0.26 mm/s, so one outside that range may be further off."], "structure": {"cell": {"a": 4.291, "c": 10.743}, "sites": [["Sr", "2g", 0, 0.5, 0.2477], ["Ir", "1a", 0, 0, 0], ["Zn", "1b", 0.5, 0.5, 0], ["Zn", "2g", 0, 0.5, 0.635], ["Ga", "1c", 0.5, 0.5, 0.5], ["Ga", "1d", 0, 0, 0.5], ["Ga", "2g", 0, 0.5, 0.8767]], "relaxed_in": "r²SCAN", "starting_structure": "a calculated one from the Alexandria database"}, "values": {"sites": {"Ir": {"isomer_shift_mm_per_s": 0.32, "quadrupole_splitting_mm_per_s": -1.11, "Vzz_1e21_V_per_m2": -7.23, "asymmetry": 0, "Vzz_axis": "along c"}}}, "ground_state": {"method": "r²SCAN", "program": "dft", "energy_above_hull_meV_per_atom": 60, "magnetic_order": "none"}, "notes_on_the_results": {"notes": ["The parameters are for atoms at rest. Velocities are for the γ ray of 73 keV. The splitting has the sign of eQVzz, for the ground level's tabulated quadrupole moment Q of +751 mb (Stone, IAEA, INDC(NDS)-0833, 2021).", "At Ir, a coarser mesh of k-points changes the quadrupole splitting by 0.09 mm/s.", "By Löwdin's projections in the DFT code, Ir's d orbitals hold 8.17 electrons, and dxy + dx²−y² − (dxz + dyz)/2 − dz² is −0.15, with z along the axis of Vzz. These counts move charge from anions to cations, so they compare only between sites with like neighbours, and to about 0.03 electron. A positive imbalance makes Vzz more positive, but uneven p orbitals, which aren't counted, often outweigh it.", "The isomer shift is against Ir metal, from the density at the nucleus by a straight line that is fitted to the measured shifts of 7 sites. So few sites make the known error itself unsure, and five of them are complex ions, which we calculated in salts of our own choice."]}, "run_times": {"this_property": ["r²SCAN single point with electric field gradients (10 atoms, 1,960 k-points): 2.4 min on 4 vCPUs (Intel Xeon).", "r²SCAN single point with electric field gradients on a coarser k-mesh as a check (10 atoms, 968 k-points): 58 s on 4 vCPUs (Intel Xeon).", "r²SCAN single point (10 atoms, 432 k-points): 31 s on 4 vCPUs (AMD EPYC).", "Together these used 16 vCPU-minutes."]}}